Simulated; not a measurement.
{"formula": "TiAs2", "space_group": "Pnma", "property": "orbital make-up of the electronic states", "method": {"name": "r²SCAN, with Löwdin's projections of the states", "program": "our DFT code", "known_error": "In our tests on 61 crystals, our DFT code and VASP agreed within 0.05 eV on a centre and 1 point on a share nine times in ten, but another choice of orbitals often changes a share by 10 to 60% of itself, and typically moves a centre by 0.1 eV, or by 0.3 for an early metal's d and 0.7 for a metal's p."}, "notes": ["Our DFT code projects the states on free atoms' orbitals, made orthogonal by Löwdin's method, and our own script averages over energy, so counts and shares are approximate.", "A shell's centre is the mean energy of the middle 80% of its filled states, over all its element's atoms, and its marks are the means around their 10% and 90% points. Its count includes its share of the bonds, so a formally empty shell has one too.", "Energies are from the Fermi level, and states are counted down to −17 eV. A shell may have gaps between its marks, so its centre is a mean and needn't be a level. Weight in a distant band can pull a mark far out, and the centre too.", "Densities of states are of both spins, and are converged to about 5%, except beside narrow peaks and in dips. Those at the Fermi level are averaged over about 0.1 eV, so beside a steep edge they take in its tail.", "The rest of the states lies in shells that aren't named, such as most elements' outer s, or in no orbital, as between the atoms. Most metals' empty p shells aren't projected on, so their neighbours' counts and shares take in part of that weight."], "caution": "The crystal's structure or ground state is in some doubt; see the notes after the results.", "values": {"filled_shells": {"Ti 3d": {"electrons_per_atom": 3.0, "centre_eV": -2.48, "lower_mark_eV": -7.1, "upper_mark_eV": -0.7}, "As 4s": {"electrons_per_atom": 1.7, "centre_eV": -11.44, "lower_mark_eV": -14.3, "upper_mark_eV": -6.2}, "As 4p": {"electrons_per_atom": 3.5, "centre_eV": -3.99, "lower_mark_eV": -8.4, "upper_mark_eV": -1.5}}, "states_at_the_fermi_level_per_eV_per_atom": 0.19, "mean_states_per_eV_per_atom_in_ranges_from_the_fermi_level": {"−1.5 to 0 eV": 0.35, "−0.3 to 0 eV": 0.15, "0 to 0.3 eV": 0.29, "0 to 1.5 eV": 0.84}, "shares_at_the_fermi_level_percent": {"Ti 3d": 67, "As 4p": 23, "As 4s": 6, "the rest": 4}, "states_at_the_fermi_level_per_eV_per_atom_of_its_element": {"Ti 3d": 0.39, "As 4s": 0.016, "As 4p": 0.067}}, "structure": {"cell": {"a": 6.594, "b": 3.567, "c": 8.594}, "sites": [["Ti", "4c", 0.2355, 0.25, 0.1626], ["As", "4c", 0.074, 0.25, 0.8542], ["As", "4c", 0.1271, 0.25, 0.4569]], "relaxed_in": "r²SCAN", "starting_structure": "a calculated one from the Alexandria database"}, "ground_state": {"method": "r²SCAN", "program": "our DFT code", "energy_above_hull_meV_per_atom": 20, "magnetic_order": "none"}, "notes_on_the_results": {"notes": ["Within 1.5 eV of the Fermi level the density of states, per eV and atom and averaged over about 0.1 eV, is highest (1.53) at the upper end of that range. Within 1.5 eV of the Fermi level it is lowest (0.14) at −0.15 eV.", "The remaining notes are on the crystal's structure and ground state.", "Another structure of this formula, one from the Materials Project in space group Pnnm, lies 9 meV per atom below the crystal."]}, "run_times": {"this_property": ["Our DFT code, r²SCAN single point with density of states (12 atoms, 240 k-points, 1,440-point k-mesh for the density of states): 24 s on 16 vCPUs (AMD EPYC)."]}}